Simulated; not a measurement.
{"formula": "CrP2O7", "space_group": "C2/c", "property": "magnetic ground state among collinear orders", "method": {"name": "r²SCAN+U (U = 1 eV on Cr)", "program": "dft", "known_error": "On oxides and halides with a U in our tests, it told rightly whether a magnet has a net moment or is an antiferromagnet in 158 of 184, missed measured ordered moments by 0.3 μB on average, and gave an order to 10 of 11 that really have none. Its competing phases and elements may have used any of our builds. Put on one zero, their energies agreed within 0.13 meV per atom in nine of ten, but about one magnetic run in fifty ended in another state."}, "notes": ["The moments are spins alone, and a site's is that within a sphere whose radius is about 0.4 of its atom's shortest bond.", "A label such as O1 counts that element's sites, in the structure's order."], "caution": "Some of these results are doubtful; see the notes after them.", "structure": {"cell": {"a": 9.441, "b": 8.012, "c": 12.895, "beta": 110.56}, "sites": [["Cr", "8f", 0.1486, 0.228, 0.1491], ["P", "8f", 0.1254, 0.0441, 0.9277], ["P", "8f", 0.1653, 0.4129, 0.3652], ["O", "8f", 0.0193, 0.04, 0.1464], ["O", "8f", 0.0151, 0.3858, 0.3783], ["O", "8f", 0.097, 0.1913, 0.9931], ["O", "8f", 0.18, 0.4178, 0.8187], ["O", "8f", 0.2037, 0.2679, 0.3003], ["O", "8f", 0.208, 0.0978, 0.5146], ["O", "8f", 0.2264, 0.093, 0.8639]], "relaxed_in": "r²SCAN+U (U = 1 eV on Cr)", "starting_structure": "a calculated one from the Alexandria database"}, "values": {"magnetic_order": "ferromagnetic", "kind_of_order_is_decided_in_this_method": true, "net_moment_μB_per_formula_unit": 2.0, "magnetisation_T": 0.2, "site_moments_μB": {"Cr": 1.81, "O1": -0.04, "O3": -0.04, "O5": -0.08, "O7": -0.03}, "list_of_orders": [{"order": "parallel spins", "energy_meV_per_magnetic_atom": 0}, {"order": "spins opposed in none of the Cr–Cr pairs at 4.45 Å, 1/4 at 4.79 Å and none at 4.87 Å", "energy_meV_per_magnetic_atom": 4.8}, {"order": "spins opposed in none of the Cr–Cr pairs at 4.45 Å, none at 4.79 Å and all at 4.87 Å", "energy_meV_per_magnetic_atom": 6.3}, {"order": "spins opposed in none of the Cr–Cr pairs at 4.45 Å, half at 4.79 Å and all at 4.87 Å", "energy_meV_per_magnetic_atom": 11.9}, {"order": "spins opposed in all of the Cr–Cr pairs at 4.45 Å, none at 4.79 Å and none at 4.87 Å", "energy_meV_per_magnetic_atom": 15.2}]}, "ground_state": {"method": "r²SCAN+U", "program": "dft", "energy_above_hull_meV_per_atom": 41}, "notes_on_the_results": {"notes": ["By their coarse meshes of k-points, the list's energies can be several meV off.", "Another structure of this formula, one from the Materials Project in space group P2_1, lies 17 meV per atom below the crystal.", "This is the lowest state found from 16 collinear starts. The list's distances and energies, per Cr, are from rougher runs with fewer k-points, on the structure relaxed from parallel spins. With the full k-points, and relaxed only where that promised a gain, the best other state of short period (spins opposed in none of the pairs at 4.45 Å, none at 4.79 Å and all at 4.87 Å) lies 6.3 meV per Cr higher. An order that turns over less often, as with two layers up and two down, or unevenly, as with one spin in four, lies closer to parallel spins, at +4.6 meV per Cr with the full k-points, but isn't counted as the best other state. The list leaves out further states, from +16.6 up.", "The electrons with a U may settle in several states, and this is the lowest that a search found in this cell.", "In our tests on oxides of tetravalent or pentavalent Cr, so narrow a gap in r²SCAN with a U was typically a quarter of HSE06's. So it may be several times too narrow, though the only one that we could set against measurement was too wide."]}}